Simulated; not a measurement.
{"series": "HCl splitting across the bonds of amorphous Hf₂Si₂O₅N₂", "what_changes": "the bond", "about": "These values are gathered from the members' own records, and the series may have further members that aren't given here. A pair of members is compared in the methods that have both. The methods disagree on it if two put it in opposite orders, each by more than any stated margin, and it's otherwise too close to tell if one is within that margin. Signs are counted likewise. A percentage is null where the mean size is within the margin. Agreement between methods doesn't show that they're right.", "quantities": [{"quantity": "the lowest top over the free gas, in eV", "methods_and_checks": ["Plane-wave PAW DFT in VASP 6.6.1, at Γ, in periodic amorphous cells with no surface, which a learned potential quenched or annealed and DFT relaxed. The learned potential PET-MAD searched the bonds, and r²SCAN+rVV10 repeated a few. The other methods are single points at its structures. A molecule H–Y splits across a bond M–X, to give M–Y and X–H. It reacts, with no second one to help it, and energies have no zero-point term. A top is a path's highest saddle, and its barrier counts from the lowest minimum found before it, inside the film. A lowest value is among the few bonds that DFT repeated, and a typical one is a mean over about three near the potential's median. Energies over the free gas include the strain of making room in a cell of fixed volume, which a surface would spare, and which can outweigh the bonds' own energies in a dense film or for a large molecule. At a metal, Y usually ends among several cations, of which M is only one and needn't be the nearest, so a film's different bonds can give much the same products. In a silicate X may have no second Si, so that the reaction there cuts no bridge between two Si. These reactions missed our thin check against measurements: the lowest energies of reaction were about 1.1 eV (530%) too low, the measured ones lay between our lowest and typical ones, and one of three orders was wrong. In small molecules all four functionals put such tops about 0.2 eV (15%) under CCSD(T)'s, so their agreement doesn't bound the error. A typical value is also unsure by about 0.2 eV (11 to 27%), from the choice of bonds. In films with a metal, a harder search moved values by up to 0.4 eV (about half their size), and a large molecule's typical ones by far more."], "members": [{"member": "Hf–N", "note": "Of the 6 bonds studied, the molecule falls apart with no barrier once it's put there at 5. The lowest start with no barrier lies about 0.7 eV over the free gas, in r²SCAN+rVV10. By the potential, the molecule splits at another bond first at 6 of 24 random bonds, so it may have easier ways to react. M and X stay bonded.", "r²SCAN+rVV10": 0.68, "r²SCAN": 1.05, "rev-vdW-DF2": 0.83, "PBE0-D3(BJ)": 0.74}, {"member": "Hf–O", "note": "Of the 7 bonds studied, the molecule falls apart from a start with the bond already open at 1, splits at another bond first at 3 and falls apart with no barrier once it's put there at 2. The lowest start from which it falls apart lies about 0.8 eV over the free gas, in r²SCAN+rVV10. By the potential, the molecule splits at another bond first at 7 of 24 random bonds, so it may have easier ways to react. M and X stay bonded.", "r²SCAN+rVV10": 0.21, "r²SCAN": 0.58, "rev-vdW-DF2": 0.36, "PBE0-D3(BJ)": 0.21}, {"member": "Si–N", "note": "Of the 5 bonds studied, the molecule splits at another bond first at 1 and falls apart with no barrier once it's put there at 1. The lowest start with no barrier lies about 1.7 eV over the free gas, in r²SCAN+rVV10. M and X stay bonded.", "r²SCAN+rVV10": 0.76, "r²SCAN": 1.13, "rev-vdW-DF2": 0.9, "PBE0-D3(BJ)": 0.77}, {"member": "Si–O", "note": "Of the 6 bonds studied, the molecule falls apart with no barrier once it's put there at 1 and splits at another bond first at 2. The lowest start with no barrier lies about 4.2 eV over the free gas, in r²SCAN+rVV10. M and X stay bonded. The path's stretches weren't all joined by saddles' own descents, so it may have a further hump.", "r²SCAN+rVV10": 0.52, "r²SCAN": 0.89, "rev-vdW-DF2": 0.64, "PBE0-D3(BJ)": 0.52}], "agreement": {"margin": 0.1, "all methods": {"on_each_member's_sign": {"agree": 4, "disagree": 0}, "on_each_pair's_order": {"agree": 5, "disagree": 0, "too_close_to_tell": 1}}, "r²SCAN against r²SCAN+rVV10": {"on_each_member's_sign": {"agree": 4, "disagree": 0}, "on_each_pair's_order": {"agree": 5, "disagree": 0, "too_close_to_tell": 1}, "mean_difference": 0.37, "mean_absolute_difference_as_percent_of_the_mean_size": 68.2, "mean_absolute_difference_in_changes_between_members_as_percent_of_their_mean_size": 0.0}, "rev-vdW-DF2 against r²SCAN+rVV10": {"on_each_member's_sign": {"agree": 4, "disagree": 0}, "on_each_pair's_order": {"agree": 5, "disagree": 0, "too_close_to_tell": 1}, "mean_difference": 0.14, "mean_absolute_difference_as_percent_of_the_mean_size": 25.8, "mean_absolute_difference_in_changes_between_members_as_percent_of_their_mean_size": 5.5}, "PBE0-D3(BJ) against r²SCAN+rVV10": {"on_each_member's_sign": {"agree": 4, "disagree": 0}, "on_each_pair's_order": {"agree": 5, "disagree": 0, "too_close_to_tell": 1}, "mean_difference": 0.0175, "mean_absolute_difference_as_percent_of_the_mean_size": 3.2, "mean_absolute_difference_in_changes_between_members_as_percent_of_their_mean_size": 10.5}}}, {"quantity": "the barrier at the bond with the lowest top, in eV", "methods_and_checks": ["Plane-wave PAW DFT in VASP 6.6.1, at Γ, in periodic amorphous cells with no surface, which a learned potential quenched or annealed and DFT relaxed. The learned potential PET-MAD searched the bonds, and r²SCAN+rVV10 repeated a few. The other methods are single points at its structures. A molecule H–Y splits across a bond M–X, to give M–Y and X–H. It reacts, with no second one to help it, and energies have no zero-point term. A top is a path's highest saddle, and its barrier counts from the lowest minimum found before it, inside the film. A lowest value is among the few bonds that DFT repeated, and a typical one is a mean over about three near the potential's median. Energies over the free gas include the strain of making room in a cell of fixed volume, which a surface would spare, and which can outweigh the bonds' own energies in a dense film or for a large molecule. At a metal, Y usually ends among several cations, of which M is only one and needn't be the nearest, so a film's different bonds can give much the same products. In a silicate X may have no second Si, so that the reaction there cuts no bridge between two Si. These reactions missed our thin check against measurements: the lowest energies of reaction were about 1.1 eV (530%) too low, the measured ones lay between our lowest and typical ones, and one of three orders was wrong. In small molecules all four functionals put such tops about 0.2 eV (15%) under CCSD(T)'s, so their agreement doesn't bound the error. A typical value is also unsure by about 0.2 eV (11 to 27%), from the choice of bonds. In films with a metal, a harder search moved values by up to 0.4 eV (about half their size), and a large molecule's typical ones by far more."], "members": [{"member": "Hf–N", "note": "Of the 6 bonds studied, the molecule falls apart with no barrier once it's put there at 5. By the potential, the molecule splits at another bond first at 6 of 24 random bonds, so it may have easier ways to react. M and X stay bonded.", "r²SCAN+rVV10": 0.55, "r²SCAN": 0.55, "rev-vdW-DF2": 0.55, "PBE0-D3(BJ)": 0.6}, {"member": "Hf–O", "note": "Of the 7 bonds studied, the molecule falls apart from a start with the bond already open at 1, splits at another bond first at 3 and falls apart with no barrier once it's put there at 2. By the potential, the molecule splits at another bond first at 7 of 24 random bonds, so it may have easier ways to react. M and X stay bonded.", "r²SCAN+rVV10": 0.08, "r²SCAN": 0.08, "rev-vdW-DF2": 0.08, "PBE0-D3(BJ)": 0.08}, {"member": "Si–N", "note": "Of the 5 bonds studied, the molecule splits at another bond first at 1 and falls apart with no barrier once it's put there at 1. M and X stay bonded.", "r²SCAN+rVV10": 0.63, "r²SCAN": 0.63, "rev-vdW-DF2": 0.62, "PBE0-D3(BJ)": 0.63}, {"member": "Si–O", "note": "Of the 6 bonds studied, the molecule falls apart with no barrier once it's put there at 1 and splits at another bond first at 2. M and X stay bonded. The path's stretches weren't all joined by saddles' own descents, so it may have a further hump.", "r²SCAN+rVV10": 0.39, "r²SCAN": 0.39, "rev-vdW-DF2": 0.37, "PBE0-D3(BJ)": 0.39}], "agreement": {"margin": 0.1, "all methods": {"on_each_member's_sign": {"agree": 3, "disagree": 0, "too_close_to_tell": 1}, "on_each_pair's_order": {"agree": 5, "disagree": 0, "too_close_to_tell": 1}}, "r²SCAN against r²SCAN+rVV10": {"on_each_member's_sign": {"agree": 3, "disagree": 0, "too_close_to_tell": 1}, "on_each_pair's_order": {"agree": 5, "disagree": 0, "too_close_to_tell": 1}, "mean_difference": 0.0, "mean_absolute_difference_as_percent_of_the_mean_size": 0.0, "mean_absolute_difference_in_changes_between_members_as_percent_of_their_mean_size": 0.0}, "rev-vdW-DF2 against r²SCAN+rVV10": {"on_each_member's_sign": {"agree": 3, "disagree": 0, "too_close_to_tell": 1}, "on_each_pair's_order": {"agree": 5, "disagree": 0, "too_close_to_tell": 1}, "mean_difference": -0.0075, "mean_absolute_difference_as_percent_of_the_mean_size": 1.8, "mean_absolute_difference_in_changes_between_members_as_percent_of_their_mean_size": 3.9}, "PBE0-D3(BJ) against r²SCAN+rVV10": {"on_each_member's_sign": {"agree": 3, "disagree": 0, "too_close_to_tell": 1}, "on_each_pair's_order": {"agree": 5, "disagree": 0, "too_close_to_tell": 1}, "mean_difference": 0.0125, "mean_absolute_difference_as_percent_of_the_mean_size": 3.0, "mean_absolute_difference_in_changes_between_members_as_percent_of_their_mean_size": 8.3}}}, {"quantity": "the lowest energy of reaction, in eV", "methods_and_checks": ["Plane-wave PAW DFT in VASP 6.6.1, at Γ, in periodic amorphous cells with no surface, which a learned potential quenched or annealed and DFT relaxed. The learned potential PET-MAD searched the bonds, and r²SCAN+rVV10 repeated a few. The other methods are single points at its structures. A molecule H–Y splits across a bond M–X, to give M–Y and X–H. It reacts, with no second one to help it, and energies have no zero-point term. A top is a path's highest saddle, and its barrier counts from the lowest minimum found before it, inside the film. A lowest value is among the few bonds that DFT repeated, and a typical one is a mean over about three near the potential's median. Energies over the free gas include the strain of making room in a cell of fixed volume, which a surface would spare, and which can outweigh the bonds' own energies in a dense film or for a large molecule. At a metal, Y usually ends among several cations, of which M is only one and needn't be the nearest, so a film's different bonds can give much the same products. In a silicate X may have no second Si, so that the reaction there cuts no bridge between two Si. These reactions missed our thin check against measurements: the lowest energies of reaction were about 1.1 eV (530%) too low, the measured ones lay between our lowest and typical ones, and one of three orders was wrong. In small molecules all four functionals put such tops about 0.2 eV (15%) under CCSD(T)'s, so their agreement doesn't bound the error. A typical value is also unsure by about 0.2 eV (11 to 27%), from the choice of bonds. In films with a metal, a harder search moved values by up to 0.4 eV (about half their size), and a large molecule's typical ones by far more."], "members": [{"member": "Hf–N", "note": "M and X stay bonded.", "r²SCAN+rVV10": -1.49, "r²SCAN": -1.1, "rev-vdW-DF2": -1.22, "PBE0-D3(BJ)": -1.64}, {"member": "Hf–O", "note": "M and X stay bonded.", "r²SCAN+rVV10": -1.92, "r²SCAN": -1.51, "rev-vdW-DF2": -1.68, "PBE0-D3(BJ)": -1.89}, {"member": "Si–N", "r²SCAN+rVV10": -1.18, "r²SCAN": -0.83, "rev-vdW-DF2": -0.91, "PBE0-D3(BJ)": -1.29}, {"member": "Si–O", "note": "M and X stay bonded.", "r²SCAN+rVV10": -0.2, "r²SCAN": 0.19, "rev-vdW-DF2": -0.07, "PBE0-D3(BJ)": -0.2}], "agreement": {"margin": 0.1, "all methods": {"on_each_member's_sign": {"agree": 3, "disagree": 1}, "on_each_pair's_order": {"agree": 6, "disagree": 0}}, "r²SCAN against r²SCAN+rVV10": {"on_each_member's_sign": {"agree": 3, "disagree": 1}, "on_each_pair's_order": {"agree": 6, "disagree": 0}, "mean_difference": 0.385, "mean_absolute_difference_as_percent_of_the_mean_size": 32.2, "mean_absolute_difference_in_changes_between_members_as_percent_of_their_mean_size": 3.3}, "rev-vdW-DF2 against r²SCAN+rVV10": {"on_each_member's_sign": {"agree": 3, "disagree": 0, "too_close_to_tell": 1}, "on_each_pair's_order": {"agree": 6, "disagree": 0}, "mean_difference": 0.227, "mean_absolute_difference_as_percent_of_the_mean_size": 19.0, "mean_absolute_difference_in_changes_between_members_as_percent_of_their_mean_size": 8.2}, "PBE0-D3(BJ) against r²SCAN+rVV10": {"on_each_member's_sign": {"agree": 4, "disagree": 0}, "on_each_pair's_order": {"agree": 6, "disagree": 0}, "mean_difference": -0.0575, "mean_absolute_difference_as_percent_of_the_mean_size": 6.1, "mean_absolute_difference_in_changes_between_members_as_percent_of_their_mean_size": 11.9}}}, {"quantity": "a typical energy of reaction, in eV", "methods_and_checks": ["Plane-wave PAW DFT in VASP 6.6.1, at Γ, in periodic amorphous cells with no surface, which a learned potential quenched or annealed and DFT relaxed. The learned potential PET-MAD searched the bonds, and r²SCAN+rVV10 repeated a few. The other methods are single points at its structures. A molecule H–Y splits across a bond M–X, to give M–Y and X–H. It reacts, with no second one to help it, and energies have no zero-point term. A top is a path's highest saddle, and its barrier counts from the lowest minimum found before it, inside the film. A lowest value is among the few bonds that DFT repeated, and a typical one is a mean over about three near the potential's median. Energies over the free gas include the strain of making room in a cell of fixed volume, which a surface would spare, and which can outweigh the bonds' own energies in a dense film or for a large molecule. At a metal, Y usually ends among several cations, of which M is only one and needn't be the nearest, so a film's different bonds can give much the same products. In a silicate X may have no second Si, so that the reaction there cuts no bridge between two Si. These reactions missed our thin check against measurements: the lowest energies of reaction were about 1.1 eV (530%) too low, the measured ones lay between our lowest and typical ones, and one of three orders was wrong. In small molecules all four functionals put such tops about 0.2 eV (15%) under CCSD(T)'s, so their agreement doesn't bound the error. A typical value is also unsure by about 0.2 eV (11 to 27%), from the choice of bonds. In films with a metal, a harder search moved values by up to 0.4 eV (about half their size), and a large molecule's typical ones by far more."], "members": [{"member": "Hf–N", "note": "It's over 3 bonds. The potential found a path of this reaction's own at only 12 of 24 random bonds. M and X stay bonded at 3 of them. A doubt at one of them: With the gas taken from the path's start, the film relaxes to a form 1.64 eV over its first, so energies over the bare film may be too high by as much.", "r²SCAN+rVV10": 0.37, "r²SCAN": 0.76, "rev-vdW-DF2": 0.51, "PBE0-D3(BJ)": 0.29}, {"member": "Hf–O", "note": "It's over 3 bonds. The potential found a path of this reaction's own at only 8 of 24 random bonds. M and X stay bonded at 1 of them. A doubt at one of them: With the gas taken from the path's start, the film relaxes to a form 0.48 eV over its first, so energies over the bare film may be too high by as much.", "r²SCAN+rVV10": 0.09, "r²SCAN": 0.48, "rev-vdW-DF2": 0.29, "PBE0-D3(BJ)": -0.03}, {"member": "Si–N", "note": "It's over 3 bonds. The potential found a path of this reaction's own at only 5 of 24 random bonds. M and X stay bonded at 1 of them.", "r²SCAN+rVV10": 0.75, "r²SCAN": 1.13, "rev-vdW-DF2": 0.87, "PBE0-D3(BJ)": 0.69}, {"member": "Si–O", "note": "It's over 3 bonds. The potential found a path of this reaction's own at only 4 of 24 random bonds. M and X stay bonded at 1 of them.", "r²SCAN+rVV10": 2.08, "r²SCAN": 2.47, "rev-vdW-DF2": 2.11, "PBE0-D3(BJ)": 1.99}], "agreement": {"margin": 0.1, "all methods": {"on_each_member's_sign": {"agree": 3, "disagree": 0, "too_close_to_tell": 1}, "on_each_pair's_order": {"agree": 6, "disagree": 0}}, "r²SCAN against r²SCAN+rVV10": {"on_each_member's_sign": {"agree": 3, "disagree": 0, "too_close_to_tell": 1}, "on_each_pair's_order": {"agree": 6, "disagree": 0}, "mean_difference": 0.388, "mean_absolute_difference_as_percent_of_the_mean_size": 47.1, "mean_absolute_difference_in_changes_between_members_as_percent_of_their_mean_size": 0.5}, "rev-vdW-DF2 against r²SCAN+rVV10": {"on_each_member's_sign": {"agree": 3, "disagree": 0, "too_close_to_tell": 1}, "on_each_pair's_order": {"agree": 6, "disagree": 0}, "mean_difference": 0.122, "mean_absolute_difference_as_percent_of_the_mean_size": 14.9, "mean_absolute_difference_in_changes_between_members_as_percent_of_their_mean_size": 8.3}, "PBE0-D3(BJ) against r²SCAN+rVV10": {"on_each_member's_sign": {"agree": 3, "disagree": 0, "too_close_to_tell": 1}, "on_each_pair's_order": {"agree": 6, "disagree": 0}, "mean_difference": -0.0875, "mean_absolute_difference_as_percent_of_the_mean_size": 10.6, "mean_absolute_difference_in_changes_between_members_as_percent_of_their_mean_size": 3.0}}}]}